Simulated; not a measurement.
{"material": "Nb₃Ga₂ on Si(110)", "family": "metallic compounds on silicon and germanium", "design": {"semiconductor": "Si", "face": "(110)", "contact": "Nb3Ga2"}, "name": "Nb₃Ga₂ on Si(110)", "semiconductor": "Si", "semiconductor_face": "(110)", "contact": "Nb3Ga2", "contact_structure": "relaxed from COD 1523839", "contact_space_group": "P4/mbm", "spin": "none, so any magnetic order is left out", "terminating_element": null, "segregated_element": null, "method": "Periodic cells of alternating semiconductor and contact, each with two interfaces and its own orientation of the contact, which takes the strain. The learned potential PET-MAD chose each cell's endings and arrangement. Our DFT code then relaxed all but the semiconductor's middle in r²SCAN (PAW, 480 eV). A barrier joins r²SCAN's Fermi level to the bulk's HSE06 band edges through the electrostatic potential in that middle, with spin–orbit coupling in the valence edge. It and the interface energy are means of the cell's two interfaces. The interface energy is against the bulk semiconductor and the strained contact, whose strain energy is the learned potential's, at the chemical potentials given, which are in the middle of any range that is left free, and against the pure element for any added atoms. That with no reservoir has each cell at the potentials that favour it least, of those that the two crystals allow. A relaxation has settled once its forces are under 0.12 eV/Å and the next step promises under 0.03 eV, or once they are under 0.35 eV/Å and two steps have gained under 0.03 eV.", "check_against_measurements": {"summary": "This method failed its comparison with measurements on such contacts. Against published barriers of 12 compound contacts on Si and Ge, half of them sputtered nitrides and most with one reading, it was 0.30 eV off (root mean square). The difference between two contacts was 0.36 eV off, which is worse than the 0.26 eV of predicting none, and had the right sign in only 7 of 18 pairs that differ by 0.2 eV or more. Three of the nitrides, including the worst miss, had an amorphous layer at the interface, which the calculation lacks, but it fails without them too. SiGe and interface energies are unchecked. So these values are this method's, and aren't known to be a real contact's.", "properties": {}}, "notes": ["with one cell, the barrier is that of the arrangement found, and another search could give a different one", "every interface is clean and at 0 K; the search lets the outer 3 to 4 Å of each crystal mix, which for a reactive metal can take up most or all of the contact, as that may be only 11 Å thick", "the search is short and can miss the lowest arrangement, and the barriers have no image lowering or band bending", "the k-mesh is shifted to leave out the zone's centre, so states at a band's very edge aren't sampled; a negative barrier means that the Fermi level lies in the band, and its size is rough", "VASP supplied the band edges' small steps from the k-mesh to the true extrema, and the spin–orbit shift"], "electron_barrier_eV": 0.28, "hole_barrier_eV": 0.84, "hse06_band_gap_eV": 1.12, "interface_energy_J_per_m2": 0.61, "interface_energy_with_no_reservoir_J_per_m2": 0.99, "values_are": "means over the cells", "cells_without_a_result": 0, "barrier_standard_error_eV": 0.14, "barrier_standard_error_is": "from the 0.14 eV by which such a contact's cells usually scatter", "chemical_potentials_against_the_elements_eV": {"Si": 0.0, "Nb": -0.37, "Ga": -0.56}, "cells": [{"contact_face": "(110)", "contact_strains_percent": [-3.5, -5.1], "area_angstrom2": 62.8, "formula": "Ga18Nb35Si79", "electron_barrier_eV": 0.28, "hole_barrier_eV": 0.84, "interface_energy_J_per_m2": 0.61, "rough_electron_barriers_at_the_semiconductors_upper_and_lower_faces_from_the_field_in_its_middle_eV": [0.22, 0.35], "k_mesh": [4, 4, 1], "largest_force_eV_per_angstrom": 0.101, "relaxation_settled": true, "thickest_mixed_layer_angstrom": 0.9, "contact_atoms": 53, "contact_atoms_over_3.6_angstrom_from_the_semiconductors": 32, "structure_from_the_learned_potential": {"lattice_angstrom": [[3.846, 5.44, 0.0], [-7.693, 5.44, 0.0], [1.621, 0.071, 38.206]], "species": ["Ga", "Ga", "Nb", "Nb", "Nb", "Nb", "Nb", "Nb", "Nb", "Nb", "Si", "Si", "Ga", "Nb", "Nb", "Si", "Si", "Si", "Si", "Si", "Si", "Si", "Si", "Si", "Si", "Si", "Si", "Si", "Si", "Si", "Si", "Si", "Si", "Si", "Si", "Si", "Si", "Si", "Si", "Si", "Si", "Si", "Si", "Si", "Si", "Si", "Si", "Si", "Si", "Si", "Si", "Si", "Si", "Si", "Si", "Si", "Si", "Si", "Si", "Si", "Si", "Si", "Si", "Si", "Si", "Si", "Si", "Si", "Si", "Si", "Si", "Si", "Si", "Si", "Si", "Si", "Si", "Si", "Si", "Si", "Si", "Si", "Si", "Si", "Si", "Si", "Si", "Si", "Si", "Nb", "Si", "Si", "Ga", "Si", "Nb", "Nb", "Nb", "Nb", "Nb", "Nb", "Nb", "Nb", "Ga", "Ga", "Ga", "Ga", "Ga", "Ga", "Nb", "Nb", "Nb", "Nb", "Ga", "Ga", "Nb", "Nb", "Nb", "Nb", "Nb", "Nb", "Nb", "Nb", "Ga", "Ga", "Ga", "Ga", "Ga", "Ga", "Nb", "Nb", "Nb", "Nb"], "cartesian_positions_angstrom": [[-3.098, 9.021, -15.366], [-5.035, 6.292, -15.361], [-2.134, 2.203, -14.878], [-0.187, 4.905, -14.704], [-3.07, 4.902, -14.214], [-1.13, 7.64, -14.15], [0.74, 2.259, -14.083], [2.641, 4.925, -14.034], [-6.003, 4.94, -13.367], [-3.905, 7.56, -13.357], [-1.548, 3.417, -12.755], [0.792, 6.567, -12.744], [0.701, 4.156, -11.937], [-1.566, 5.838, -11.902], [-0.632, 1.22, -11.867], [-4.071, 5.209, -11.834], [-5.753, 7.186, -11.734], [-1.916, 8.39, -11.695], [-4.059, 9.512, -11.631], [0.069, 5.422, -9.7], [-1.911, 1.385, -9.636], [-1.823, 7.013, -9.606], [-3.726, 5.59, -9.548], [-3.914, 10.735, -9.53], [-5.831, 6.653, -9.473], [-0.037, 4.104, -7.736], [-3.756, 4.116, -7.707], [-1.898, 2.698, -7.696], [1.848, 2.709, -7.679], [-1.854, 8.241, -7.649], [-3.889, 9.432, -7.632], [-1.894, 6.81, -5.768], [-5.786, 6.785, -5.764], [-1.923, 1.358, -5.765], [-3.828, 5.466, -5.773], [-0.014, -0.011, -5.762], [0.007, 5.436, -5.784], [-3.846, 4.08, -3.846], [-3.846, 9.519, -3.846], [0.0, 4.08, -3.846], [-1.923, 8.159, -3.846], [1.923, 2.72, -3.846], [-1.923, 2.72, -3.846], [-1.923, 6.8, -1.923], [-5.77, 6.8, -1.923], [-1.923, 1.36, -1.923], [-3.846, 5.44, -1.923], [0.0, 0.0, -1.923], [0.0, 5.44, -1.923], [-3.846, 4.08, 0.0], [-3.846, 9.519, 0.0], [0.0, 4.08, 0.0], [-1.923, 8.159, 0.0], [1.923, 2.72, 0.0], [-1.923, 2.72, 0.0], [-1.923, 6.8, 1.923], [-5.77, 6.8, 1.923], [-1.923, 1.36, 1.923], [-3.846, 5.44, 1.923], [0.0, 0.0, 1.923], [0.0, 5.44, 1.923], [-3.846, 4.08, 3.846], [-3.846, 9.519, 3.846], [0.0, 4.08, 3.846], [-1.923, 8.159, 3.846], [1.923, 2.72, 3.846], [-1.923, 2.72, 3.846], [-1.931, 6.825, 5.821], [-5.738, 6.787, 5.744], [-1.957, 1.324, 5.735], [-3.837, 5.43, 5.805], [0.016, 0.013, 5.773], [-0.038, 5.434, 5.74], [-0.074, 3.949, 7.547], [1.969, 2.805, 7.581], [-2.032, 2.68, 7.631], [-3.779, 9.558, 7.721], [-1.896, 8.163, 7.815], [-3.87, 4.134, 7.794], [1.77, 6.633, 9.43], [-0.104, 5.19, 9.466], [0.055, 0.185, 9.528], [-5.765, 7.106, 9.567], [-1.835, 6.72, 9.728], [-3.832, 5.461, 9.825], [-0.553, 4.044, 11.491], [-2.22, 2.026, 11.572], [1.668, 3.004, 11.621], [3.343, 5.212, 11.767], [-5.696, 5.825, 11.77], [-0.936, 6.698, 12.013], [-3.358, 4.267, 12.064], [-3.394, 6.692, 12.662], [-1.745, 8.936, 12.694], [1.332, 5.042, 13.221], [-0.328, 2.146, 13.253], [-1.51, 5.002, 13.898], [0.426, 7.753, 13.95], [-5.314, 7.706, 14.09], [-3.365, 10.389, 14.128], [-4.334, 4.966, 14.604], [-2.447, 7.739, 14.836], [2.338, 6.348, 15.25], [0.432, 3.675, 15.255], [-0.482, 8.426, 16.519], [-2.451, 5.635, 16.497], [-2.395, 9.784, 16.582], [-4.373, 6.987, 16.555], [0.797, 1.35, 16.527], [2.764, 4.035, 16.535], [-1.816, 3.194, 16.527], [0.062, 5.95, 16.545], [2.371, 6.343, 17.778], [0.459, 3.641, 17.78], [-4.34, 4.987, 18.366], [-2.424, 7.702, 18.309], [0.459, 7.712, 19.044], [-1.468, 4.994, 19.038], [-3.394, 10.435, 19.07], [-5.315, 7.714, 19.062], [-0.502, 2.265, 19.776], [1.424, 4.989, 19.757], [-1.474, 9.066, 20.327], [-3.388, 6.361, 20.329], [3.324, 5.655, 21.598], [1.426, 2.974, 21.585], [1.409, 7.002, 21.566], [-0.478, 4.326, 21.543], [-3.012, 4.045, 21.571], [-1.109, 6.778, 21.579], [-5.694, 5.94, 21.57], [-3.754, 8.648, 21.601]]}, "structure_relaxed_in_r2scan": {"lattice_angstrom": [[3.846, 5.44, 0.0], [-7.693, 5.44, 0.0], [1.641, 0.073, 38.236]], "species": ["Ga", "Ga", "Nb", "Nb", "Nb", "Nb", "Nb", "Nb", "Nb", "Nb", "Si", "Si", "Ga", "Nb", "Nb", "Si", "Si", "Si", "Si", "Si", "Si", "Si", "Si", "Si", "Si", "Si", "Si", "Si", "Si", "Si", "Si", "Si", "Si", "Si", "Si", "Si", "Si", "Si", "Si", "Si", "Si", "Si", "Si", "Si", "Si", "Si", "Si", "Si", "Si", "Si", "Si", "Si", "Si", "Si", "Si", "Si", "Si", "Si", "Si", "Si", "Si", "Si", "Si", "Si", "Si", "Si", "Si", "Si", "Si", "Si", "Si", "Si", "Si", "Si", "Si", "Si", "Si", "Si", "Si", "Si", "Si", "Si", "Si", "Si", "Si", "Si", "Si", "Si", "Si", "Nb", "Si", "Si", "Ga", "Si", "Nb", "Nb", "Nb", "Nb", "Nb", "Nb", "Nb", "Nb", "Ga", "Ga", "Ga", "Ga", "Ga", "Ga", "Nb", "Nb", "Nb", "Nb", "Ga", "Ga", "Nb", "Nb", "Nb", "Nb", "Nb", "Nb", "Nb", "Nb", "Ga", "Ga", "Ga", "Ga", "Ga", "Ga", "Nb", "Nb", "Nb", "Nb"], "cartesian_positions_angstrom": [[-3.116, 9.033, -15.392], [-5.065, 6.283, -15.38], [-2.144, 2.186, -14.902], [-0.218, 4.918, -14.688], [-3.081, 4.896, -14.248], [-1.167, 7.626, -14.162], [0.707, 2.253, -14.105], [2.622, 4.939, -14.049], [-6.023, 4.925, -13.375], [-3.924, 7.571, -13.377], [-1.56, 3.424, -12.762], [0.759, 6.599, -12.736], [0.684, 4.172, -11.975], [-1.598, 5.83, -11.856], [-0.679, 1.236, -11.857], [-4.112, 5.236, -11.867], [-5.776, 7.195, -11.778], [-1.964, 8.388, -11.71], [-4.094, 9.507, -11.65], [0.079, 5.41, -9.702], [-1.898, 1.364, -9.608], [-1.777, 7.039, -9.573], [-3.664, 5.577, -9.574], [-3.887, 10.709, -9.532], [-5.802, 6.652, -9.51], [-0.032, 4.1, -7.732], [-3.734, 4.121, -7.703], [-1.886, 2.684, -7.681], [1.855, 2.693, -7.683], [-1.843, 8.258, -7.624], [-3.883, 9.424, -7.626], [-1.883, 6.809, -5.762], [-5.781, 6.783, -5.766], [-1.921, 1.354, -5.757], [-3.82, 5.466, -5.775], [-0.011, -0.015, -5.761], [0.012, 5.425, -5.782], [-3.846, 4.08, -3.846], [-3.846, 9.519, -3.846], [0.0, 4.08, -3.846], [-1.923, 8.159, -3.846], [1.923, 2.72, -3.846], [-1.923, 2.72, -3.846], [-1.923, 6.8, -1.923], [-5.77, 6.8, -1.923], [-1.923, 1.36, -1.923], [-3.846, 5.44, -1.923], [0.0, 0.0, -1.923], [0.0, 5.44, -1.923], [-3.846, 4.08, 0.0], [-3.846, 9.519, 0.0], [0.0, 4.08, 0.0], [-1.923, 8.159, 0.0], [1.923, 2.72, 0.0], [-1.923, 2.72, 0.0], [-1.923, 6.8, 1.923], [-5.77, 6.8, 1.923], [-1.923, 1.36, 1.923], [-3.846, 5.44, 1.923], [0.0, 0.0, 1.923], [0.0, 5.44, 1.923], [-3.846, 4.08, 3.846], [-3.846, 9.519, 3.846], [0.0, 4.08, 3.846], [-1.923, 8.159, 3.846], [1.923, 2.72, 3.846], [-1.923, 2.72, 3.846], [-1.924, 6.827, 5.825], [-5.73, 6.787, 5.74], [-1.953, 1.326, 5.74], [-3.831, 5.425, 5.805], [0.022, 0.015, 5.77], [-0.036, 5.431, 5.738], [-0.062, 3.94, 7.537], [1.982, 2.81, 7.564], [-2.026, 2.676, 7.638], [-3.763, 9.557, 7.709], [-1.878, 8.156, 7.816], [-3.862, 4.146, 7.802], [1.792, 6.628, 9.446], [-0.075, 5.168, 9.458], [0.103, 0.182, 9.52], [-5.734, 7.122, 9.553], [-1.811, 6.7, 9.724], [-3.841, 5.489, 9.818], [-0.6, 4.055, 11.494], [-2.23, 2.038, 11.589], [1.622, 2.986, 11.617], [3.28, 5.359, 11.765], [-5.727, 5.819, 11.766], [-0.989, 6.717, 12.048], [-3.348, 4.28, 12.015], [-3.414, 6.736, 12.612], [-1.745, 8.938, 12.68], [1.329, 5.034, 13.201], [-0.346, 2.181, 13.263], [-1.512, 4.995, 13.93], [0.431, 7.766, 13.945], [-5.329, 7.705, 14.084], [-3.372, 10.391, 14.14], [-4.324, 4.972, 14.562], [-2.431, 7.711, 14.827], [2.323, 6.334, 15.248], [0.452, 3.688, 15.268], [-0.467, 8.437, 16.521], [-2.462, 5.617, 16.516], [-2.39, 9.784, 16.579], [-4.379, 6.985, 16.552], [0.785, 1.351, 16.525], [2.772, 4.032, 16.567], [-1.793, 3.182, 16.528], [0.048, 5.959, 16.559], [2.37, 6.344, 17.801], [0.459, 3.639, 17.804], [-4.349, 4.992, 18.37], [-2.416, 7.697, 18.28], [0.453, 7.709, 19.052], [-1.474, 4.993, 19.047], [-3.396, 10.431, 19.071], [-5.311, 7.71, 19.064], [-0.498, 2.261, 19.82], [1.411, 4.998, 19.778], [-1.485, 9.055, 20.316], [-3.382, 6.373, 20.32], [3.318, 5.636, 21.605], [1.439, 2.981, 21.592], [1.404, 7.009, 21.576], [-0.485, 4.322, 21.549], [-3.021, 4.052, 21.556], [-1.109, 6.775, 21.581], [-5.699, 5.943, 21.536], [-3.746, 8.642, 21.621]]}}], "notes_on_the_results": {"notes": ["the search could add or remove atoms at the chemical potentials given, as if from a reservoir, and the interface energy includes what that gained; had the two crystals been their only source, with pure elements left over, the same cells would give 0.99 J/m², or less if those elements reacted in turn"]}, "run_times": ["structure search with the learned potential PET-MAD (132 atoms): 742 s on 16 vCPUs (AMD EPYC).", "r²SCAN relaxation in our DFT code (132 atoms): 67 s on 16 vCPUs (AMD EPYC).", "r²SCAN single point in our DFT code (132 atoms): 324 s on 16 vCPUs (AMD EPYC)."]}